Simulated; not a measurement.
{"formula": "La2Pd3P4", "space_group": "P-4m2", "property": "band gap", "method": {"name": "HSE06, without phonons or spin–orbit coupling", "program": "dft", "known_error": "In our tests HSE06 closed several narrow gaps, of up to 0.3 eV, and an optical one of 0.75 eV. A zero can also be false where the real crystal has a lower symmetry."}, "values": {"band_gap_eV": 0.0}, "structure": {"cell": {"a": 4.194, "c": 9.705}, "sites": [["La", "2g", 0, 0.5, 0.2657], ["Pd", "1a", 0, 0, 0], ["Pd", "1b", 0.5, 0.5, 0], ["Pd", "1c", 0.5, 0.5, 0.5], ["P", "2g", 0, 0.5, 0.635], ["P", "2g", 0, 0.5, 0.8645]], "relaxed_in": "r²SCAN", "starting_structure": "a calculated one, made by putting other elements into a structure from the Materials Project or the Crystallography Open Database and relaxing it with the learned potential PET-OMat"}, "ground_state": {"method": "r²SCAN", "program": "dft", "energy_above_hull_meV_per_atom": 9, "band_gap_eV": 0.0, "magnetic_order": "none"}, "run_times": {"this_property": ["HSE06 single point with band energies (9 atoms, 147 k-points, bands at 7 k-points): 29 s on 16 vCPUs (AMD EPYC)."]}}